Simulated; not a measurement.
{"material": "amorphous Hf₅₉Al₄₁ oxynitride with 24% N", "family": "amorphous high-κ oxides", "design": {"base": "Al", "second": "Hf", "second_percent": 59, "third": null, "third_percent": 0, "fourth": null, "fourth_percent": 0, "nitrogen": 24}, "nominal_atomic_percent": {"Al": 15.75, "Hf": 22.67, "N": 14.78, "O": 46.8}, "method": "One cell of this glass, which learned potentials quenched from the melt and DFT then relaxed. One cell's values scatter about the glass's. Springs kept the hot anions from pairing. So fast a quench leaves more disorder than a real glass has, and the composition may really crystallise or unmix. VASP then calculated the cells in r²SCAN+rVV10 at one k-point, without spin. A cell counts as relaxed if no force is over 0.15 eV/Å. A learned potential proposes how the ions follow a strain or a field, and directions in which it slides are pinned. That can leave one cell's modulus a fifth too high. The moduli are Voigt's averages, an upper bound. Neighbours are counted within 1.32 times the cation's usual distance to its three nearest anions, and their means are over the cations. The mean bond length averages each kind of bond's median. The formation energy is from the elements' crystals and molecules, whose runs had their own cutoff and k-meshes, with no correction. The electrons' responses are plain r²SCAN's. The spectrum is of independent electrons on a finer mesh, with the empty bands raised by HSE06's shift. Tauc's line is fitted where α is 30,000 to 200,000 per cm, and no gap is given where it ends well below the cells' lowest transitions. The index is at 633 nm, from ε∞ in a finite field, with that spectrum's dispersion.", "check_against_measurements": {"summary": "Against measurements on dense films and bulk glasses of oxides and oxynitrides, this method's mean error, and its root-mean-square error in a change, were: density 1% low and 5% (45 cases); Young's modulus 18% low and 21% (29 cases); index 1% high and 3% (34 cases); dielectric constant κ 3% low and 37% (76 cases); Tauc gap 13% low and 23% (31 cases, and 1 with no value). Over amorphous materials of all sorts, they were 1% high and 2% for 50 bond lengths, and 1% high and 13% for 53 coordination numbers. No formation energy or thermal conductivity was compared.", "properties": {"density": {"bar": "met", "least_change_taken_as_resolved": "12%"}, "Young's modulus": {"bar": "missed, with an error in a change of 21% (23% among films), against a bar of 11% and 64% for predicting no change", "least_change_taken_as_resolved": "26%"}, "refractive index": {"bar": "missed, with an error in a change of 4.1% among films, against a bar of 3.5% and 19% for predicting no change", "least_change_taken_as_resolved": "7%"}, "dielectric constant κ": {"bar": "missed, with an error in a change of 37% (45% among films), against a bar of 15% and 90% for predicting no change", "least_change_taken_as_resolved": "57%"}, "Tauc gap": {"bar": "missed, with an error in a change of 23%, against a bar of 9% and 39% for predicting no change", "least_change_taken_as_resolved": "26%"}, "mean bond length": {"bar": "missed, with an error in a change of 2.7% among films, against a bar of 2% and 22% for predicting no change", "least_change_taken_as_resolved": "4%"}, "mean coordination number": {"bar": "missed, with an error in a change of 13% (15% among films), against a bar of 10% and 69% for predicting no change", "least_change_taken_as_resolved": "17%"}}}, "atoms_in_the_cell": {"Al": 17, "Hf": 22, "N": 15, "O": 47}, "density_g_per_cm3": 7.507, "youngs_modulus_gpa": 166.391, "mean_coordination": 5.487, "mean_bond_length_angstrom": 2.019, "formation_energy_ev_per_atom": -2.988, "static_dielectric_constant": 16.818, "refractive_index": 2.108, "tauc_gap_ev": 4.012, "bulk_modulus_gpa": 124.871, "shear_modulus_gpa": 65.103, "electronic_dielectric_constant": 4.278, "hse06_gap_between_levels_at_gamma_ev": 3.99, "failures": [], "structure_from_the_learned_potential": {"cubic_cell_side_angstrom": 10.584, "positions_angstrom": {"Al": [[1.142, 7.959, 5.735], [5.657, 8.545, 8.324], [7.159, 1.788, 5.302], [10.014, 5.93, 6.516], [2.939, 6.075, 2.46], [4.256, 0.324, 8.625], [6.875, 9.896, 3.347], [0.388, 4.41, 2.372], [5.047, 5.711, 6.762], [4.712, 3.015, 6.926], [9.875, 10.133, 4.388], [7.048, 7.536, 0.426], [2.218, 9.254, 3.37], [8.935, 1.799, 2.709], [5.078, 4.05, 4.31], [2.121, 3.707, 0.01], [10.076, 3.447, 10.092]], "Hf": [[4.372, 8.655, 5.626], [7.883, 4.578, 1.463], [6.683, 0.277, 0.577], [8.401, 0.189, 7.835], [9.482, 7.054, 3.303], [10.113, 2.826, 6.673], [7.725, 5.948, 8.622], [0.677, 0.235, 9.314], [2.451, 8.065, 8.32], [2.18, 0.451, 6.345], [2.008, 4.873, 7.512], [7.904, 4.591, 4.555], [6.485, 3.013, 9.393], [6.077, 6.733, 3.315], [3.985, 8.894, 1.142], [2.02, 3.161, 4.697], [9.871, 8.493, 0.066], [4.607, 3.581, 1.649], [7.682, 8.185, 5.861], [4.524, 5.849, 9.773], [4.315, 0.715, 3.428], [1.193, 1.224, 1.686]], "N": [[5.978, 8.485, 4.335], [8.649, 6.979, 7.233], [6.204, 7.139, 9.395], [2.689, 10.547, 2.109], [7.866, 6.609, 4.506], [0.89, 4.3, 5.928], [2.991, 7.852, 2.557], [9.344, 4.966, 2.979], [6.593, 4.08, 2.909], [4.077, 9.339, 7.602], [5.819, 4.573, 8.084], [3.987, 2.771, 3.516], [3.253, 10.161, 4.755], [5.419, 10.154, 2.094], [0.795, 1.604, 5.497]], "O": [[6.225, 0.552, 4.524], [8.483, 2.453, 4.309], [10.245, 0.667, 3.078], [2.996, 4.132, 9.133], [5.115, 1.852, 8.245], [3.319, 5.134, 0.862], [2.834, 7.456, 5.625], [10.203, 1.346, 8.058], [5.826, 5.437, 5.138], [7.542, 1.214, 9.47], [8.541, 9.069, 3.698], [6.892, 9.511, 7.486], [9.122, 2.86, 1.267], [3.624, 6.318, 7.931], [0.937, 2.822, 2.94], [10.487, 7.744, 1.75], [0.038, 10.481, 0.612], [7.699, 0.658, 2.287], [0.997, 6.648, 7.457], [1.279, 9.252, 6.998], [5.939, 3.014, 5.582], [1.202, 8.755, 9.711], [8.73, 6.808, 10.18], [3.541, 7.665, 10.059], [3.74, 4.455, 6.218], [8.067, 1.911, 6.797], [5.478, 7.492, 1.388], [2.509, 0.677, 8.533], [5.159, 10.015, 9.893], [8.341, 4.054, 9.718], [8.879, 4.494, 6.353], [10.505, 6.875, 5.085], [1.686, 5.186, 3.234], [5.745, 7.393, 6.783], [0.212, 3.942, 8.428], [3.361, 2.057, 6.208], [0.582, 4.504, 0.573], [7.67, 6.641, 1.884], [8.996, 9.965, 5.952], [7.836, 9.131, 0.469], [0.817, 2.162, 10.338], [0.743, 9.103, 4.343], [9.575, 9.64, 8.929], [5.738, 2.189, 0.542], [4.436, 5.374, 3.11], [5.966, 4.653, 0.237], [2.968, 2.549, 1.005]]}}, "structure_relaxed_by_dft": {"cubic_cell_side_angstrom": 10.576, "positions_angstrom": {"Al": [[1.11, 7.982, 5.749], [5.669, 8.512, 8.288], [7.159, 1.787, 5.312], [10.035, 5.91, 6.508], [2.923, 6.072, 2.447], [4.27, 0.318, 8.624], [6.866, 9.889, 3.347], [0.374, 4.398, 2.371], [5.024, 5.712, 6.749], [4.732, 3.033, 6.935], [9.854, 10.104, 4.354], [7.06, 7.522, 0.414], [2.219, 9.249, 3.372], [8.937, 1.814, 2.721], [5.059, 4.045, 4.288], [2.118, 3.693, 0.004], [10.074, 3.434, 10.087]], "Hf": [[4.356, 8.64, 5.604], [7.879, 4.573, 1.462], [6.697, 0.279, 0.587], [8.407, 0.183, 7.819], [9.455, 7.019, 3.286], [10.094, 2.822, 6.663], [7.731, 5.922, 8.591], [0.681, 0.213, 9.303], [2.462, 8.058, 8.299], [2.18, 0.48, 6.353], [2.0, 4.879, 7.51], [7.842, 4.585, 4.598], [6.494, 2.991, 9.382], [6.047, 6.723, 3.287], [3.988, 8.904, 1.133], [2.014, 3.205, 4.697], [9.873, 8.469, 0.06], [4.596, 3.586, 1.632], [7.68, 8.171, 5.845], [4.523, 5.842, 9.767], [4.315, 0.716, 3.433], [1.192, 1.22, 1.687]], "N": [[5.971, 8.476, 4.318], [8.656, 6.986, 7.226], [6.212, 7.128, 9.375], [2.691, 10.535, 2.115], [7.838, 6.591, 4.497], [0.847, 4.356, 5.919], [3.031, 7.847, 2.585], [9.32, 4.937, 2.997], [6.575, 4.087, 2.909], [4.091, 9.326, 7.593], [5.802, 4.557, 8.063], [3.973, 2.765, 3.508], [3.242, 10.158, 4.766], [5.42, 10.141, 2.095], [0.822, 1.655, 5.482]], "O": [[6.218, 0.551, 4.539], [8.492, 2.456, 4.33], [10.233, 0.665, 3.071], [3.005, 4.13, 9.128], [5.135, 1.839, 8.231], [3.299, 5.136, 0.849], [2.801, 7.456, 5.668], [10.219, 1.322, 8.017], [5.776, 5.453, 5.116], [7.552, 1.201, 9.464], [8.52, 9.049, 3.691], [6.892, 9.502, 7.472], [9.128, 2.855, 1.267], [3.626, 6.312, 7.916], [0.933, 2.821, 2.94], [10.495, 7.736, 1.757], [0.053, 10.458, 0.611], [7.687, 0.677, 2.308], [0.987, 6.655, 7.472], [1.274, 9.275, 7.012], [5.96, 3.043, 5.563], [1.205, 8.731, 9.706], [8.723, 6.776, 10.173], [3.544, 7.655, 10.039], [3.715, 4.448, 6.202], [8.043, 1.927, 6.819], [5.48, 7.484, 1.362], [2.525, 0.657, 8.547], [5.14, 10.027, 9.926], [8.342, 4.034, 9.712], [8.849, 4.501, 6.384], [10.453, 6.915, 5.094], [1.672, 5.186, 3.232], [5.752, 7.377, 6.766], [0.223, 3.927, 8.423], [3.396, 2.051, 6.216], [0.581, 4.494, 0.573], [7.674, 6.634, 1.882], [8.991, 9.975, 5.932], [7.843, 9.12, 0.475], [0.825, 2.152, 10.324], [0.755, 9.122, 4.354], [9.565, 9.63, 8.933], [5.755, 2.192, 0.548], [4.414, 5.353, 3.08], [5.956, 4.652, 0.233], [2.97, 2.537, 1.001]]}}, "run_times": ["melt and quench on the learned potential PET-MAD-S 1.6 (with VASP's single points, to correct its pressure), 6 runs (99 to 101 atoms): 4,730 to 13,164 s each on 4 vCPUs (AMD EPYC, Intel Xeon).", "r²SCAN+rVV10 relaxation in VASP, 6 runs (99 to 101 atoms): 284 to 522 s each on 16 vCPUs (AMD EPYC, Intel Xeon).", "r²SCAN response to a field in VASP, 4 runs (99 to 101 atoms): 1,007 to 1,410 s each on 16 vCPUs (AMD EPYC, Intel Xeon).", "r²SCAN+rVV10 force constants in VASP, 4 runs (99 to 101 atoms): 442 to 802 s each on 16 vCPUs (AMD EPYC, Intel Xeon).", "r²SCAN+rVV10 elastic constants in VASP, 6 runs (99 to 101 atoms): 790 to 1,364 s each on 16 vCPUs (AMD EPYC, Intel Xeon).", "HSE06 levels in VASP, 4 runs (99 to 101 atoms): 143 to 249 s each on 16 vCPUs (AMD EPYC, Intel Xeon).", "r²SCAN optical spectrum in VASP, 4 runs (99 to 101 atoms): 590 to 1,070 s each on 16 vCPUs (AMD EPYC, Intel Xeon)."]}